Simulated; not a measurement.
{"formula": "Ba6Al4(B6O13)(B6O14)(BO3)2", "space_group": "P-1", "property": "a calculation that gave no result", "of": "relaxed structure and ground state", "method": {"name": "HSE06", "program": "VASP 6.6.1", "in_general": "The crystal is relaxed with density functional theory in VASP, a plane-wave PAW code, using HSE06, a hybrid functional with a quarter of exact exchange at short range, with spin. DFT starts from a learned potential's guess (PET-MAD or PET-OMat) where that lies near the starting structure, and from the starting structure too where the guess goes far. A few collinear magnetic orders are tried wherever a moment survives, and the relaxation keeps the starting symmetry unless such an order lowers it. All this is at 0 K, for perfectly ordered crystals, without zero-point energy, spin–orbit coupling, a Hubbard U or long-range dispersion forces. VASP gives the energies, forces and stresses, and our own optimiser moves the atoms and the cell, with the stress corrected for the finite cutoff."}, "notes": ["Its times may leave out other runs that it had begun."], "structure": {"relaxed_in": null, "starting_structure": "a measured one from the Crystallography Open Database", "before_relaxation": {"space_group": "P-1", "cell": {"a": 7.007, "b": 13.88, "c": 14.702, "alpha": 86.48, "beta": 88.99, "gamma": 83.46}, "sites": [["Ba", "2i", 0.0414, 0.1458, 0.2423], ["Ba", "2i", 0.0496, 0.6409, 0.242], ["Ba", "2i", 0.2122, 0.9055, 0.4539], ["Ba", "2i", 0.2159, 0.408, 0.4531], ["Ba", "2i", 0.428, 0.8879, 0.175], ["Ba", "2i", 0.4365, 0.3904, 0.172], ["Al", "2i", 0.0504, 0.5927, 0.965], ["Al", "2i", 0.0606, 0.1786, 0.9574], ["Al", "2i", 0.2824, 0.6418, 0.6267], ["Al", "2i", 0.2862, 0.1408, 0.6279], ["B", "2i", 0.0008, 0.6096, 0.7693], ["B", "2i", 0.009, 0.1146, 0.7731], ["B", "2i", 0.1579, 0.671, 0.4459], ["B", "2i", 0.1603, 0.1692, 0.4467], ["B", "2i", 0.2328, 0.3674, 0.932], ["B", "2i", 0.2532, 0.8631, 0.9257], ["B", "2i", 0.4165, 0.4451, 0.6478], ["B", "2i", 0.4184, 0.1189, 0.0344], ["B", "2i", 0.4239, 0.6253, 0.0346], ["B", "2i", 0.4251, 0.9444, 0.6487], ["B", "2i", 0.4297, 0.7249, 0.3384], ["B", "2i", 0.431, 0.2268, 0.3397], ["B", "2i", 0.4791, 0.3731, 0.8033], ["B", "2i", 0.4978, 0.1275, 0.1992], ["O", "2i", 0.0455, 0.3628, 0.1416], ["O", "2i", 0.0495, 0.8474, 0.1429], ["O", "2i", 0.0704, 0.8541, 0.9475], ["O", "2i", 0.0718, 0.5944, 0.4251], ["O", "2i", 0.0781, 0.0927, 0.4229], ["O", "2i", 0.0804, 0.3062, 0.963], ["O", "2i", 0.0959, 0.9496, 0.2626], ["O", "2i", 0.1057, 0.45, 0.2699], ["O", "2i", 0.1167, 0.4602, 0.9514], ["O", "2i", 0.1481, 0.6542, 0.7271], ["O", "2i", 0.1618, 0.1524, 0.731], ["O", "2i", 0.1637, 0.197, 0.5353], ["O", "2i", 0.1713, 0.7014, 0.5326], ["O", "2i", 0.2299, 0.7291, 0.3744], ["O", "2i", 0.2335, 0.2306, 0.3796], ["O", "2i", 0.2888, 0.6241, 0.9712], ["O", "2i", 0.2939, 0.117, 0.9666], ["O", "2i", 0.2939, 0.3541, 0.84], ["O", "2i", 0.3095, 0.8564, 0.8363], ["O", "2i", 0.3438, 0.5227, 0.5926], ["O", "2i", 0.3489, 0.0215, 0.5949], ["O", "2i", 0.373, 0.1035, 0.1245], ["O", "2i", 0.3898, 0.5997, 0.1251], ["O", "2i", 0.3916, 0.869, 0.9908], ["O", "2i", 0.3989, 0.3515, 0.9935], ["O", "2i", 0.407, 0.2103, 0.2415], ["O", "2i", 0.4196, 0.7079, 0.2417], ["O", "2i", 0.4431, 0.8547, 0.616], ["O", "2i", 0.448, 0.356, 0.6131], ["O", "2i", 0.4587, 0.4586, 0.7366], ["O", "2i", 0.4843, 0.9577, 0.7363], ["O", "2i", 0.4966, 0.8169, 0.3523], ["O", "2i", 0.4998, 0.6813, 0.6508]]}}, "notes_on_the_results": {"notes": ["The cell is over our size limit for HSE06 in VASP, which counts its volume, electrons and k-points."]}, "run_times": {"this_calculation": ["The learned potential PET-MAD, first guess at the structure, which DFT may not use (114 atoms): 1.8 min on 4 vCPUs (AMD EPYC).", "VASP, r²SCAN single point (114 atoms, 4 k-points, spin-polarised, light settings): 54 min on 16 vCPUs (AMD EPYC).", "VASP, r²SCAN single point (114 atoms, 16 k-points): 39 min on 32 vCPUs (Intel Xeon).", "The learned potential PET-OMat, finite-difference Hessian to precondition DFT's relaxation (114 atoms): 84 s on 4 vCPUs (AMD EPYC).", "VASP, r²SCAN relaxation (114 atoms, 4 k-points, 4 steps): 47 min on 32 vCPUs (Intel Xeon).", "Together these used 61 vCPU-hours."]}}